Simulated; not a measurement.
{"formula": "CaAl2", "space_group": "P6_3/mmc", "property": "plasma frequency and Fermi velocity", "method": {"name": "r²SCAN", "program": "The DFT code and BoltzTraP2 26.3.1", "known_error": "In our tests on 28 metals, its plasma frequencies missed the measured ones by 13% in the median and were mostly too high, most of all in the magnets Fe and FeSn, at 1.7 and 2.6 times the measured."}, "notes": ["BoltzTraP2 interpolated the bands from 1122 irreducible k-points. The sums over the Fermi surface are at 300 K, without spin–orbit coupling. The plasma frequency is Drude's, unscreened. All electrons are taken to have one mean free path λ, which isn't calculated. Correlations that make electrons heavier are left out."], "values": {"plasma_frequency_eV": 4.68, "rms_fermi_velocity_1e5_m_per_s": 6.15, "resistivity_times_mean_free_path_1e-16_ohm_m2": 14.6, "lowest_plasma_frequency_eV": 4.05, "highest_plasma_frequency_eV": 4.96, "resistivity_times_mean_free_path_along_best_axis_1e-16_ohm_m2": 13.5, "resistivity_times_mean_free_path_along_worst_axis_1e-16_ohm_m2": 17.7}, "structure": {"cell": {"a": 5.635, "c": 9.281}, "sites": [["Ca", "4f", "1/3", "2/3", 0.067], ["Al", "2a", 0, 0, 0], ["Al", "6h", 0.8313, 0.6626, 0.25]], "relaxed_in": "r²SCAN", "starting_structure": "a calculated one from the Alexandria database"}, "ground_state": {"method": "r²SCAN", "program": "dft", "energy_above_hull_meV_per_atom": 16, "magnetic_order": "none"}, "notes_on_the_results": {"notes": ["The plasma frequency is 4.96 eV in the ab plane and 4.05 along c, with a root mean square of 4.68. On their own k-mesh, these sums have 0.47 states per eV and atom at the Fermi level.", "The resistivity times λ is 13.5 × 10⁻¹⁶ Ω m² in the ab plane and 17.7 along c, with a harmonic mean of 14.6.", "The remaining notes are on the crystal's structure and ground state.", "The crystal lies 16 meV per atom above another structure of this formula, a measured one (COD 1010450) in space group Fd-3m."]}, "run_times": {"this_property": ["r²SCAN single point with band energies (12 atoms, 245 k-points, bands at 30 k-points): 10 s on 4 vCPUs (AMD EPYC).", "r²SCAN single point with band energies, 8 runs (12 atoms, 245 k-points): from 7 s (bands at 76 k-points) to 19 s (bands at 1,122 k-points) on 16 vCPUs (AMD EPYC), summing to 88 s.", "BoltzTraP2, band interpolation and Boltzmann transport, 5 runs (12 atoms, 7 bands): from 6 s (30 irreducible k-points) to 17 s (1,122 irreducible k-points) on 4 vCPUs (AMD EPYC), summing to 48 s.", "Together these used 27 vCPU-minutes."]}}